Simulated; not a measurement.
{"formula": "La4FeSb2Se10", "space_group": "Pbcm", "property": "relaxed structure and ground state", "method": {"name": "PBE+D3", "program": "dft", "in_general": "The crystal is relaxed with density functional theory in a plane-wave PAW code, using PBE+D3, with spin. That is PBE, a GGA functional, with the D3(BJ) correction for dispersion forces. DFT starts from a learned potential's guess (PET-MAD or PET-OMat) where that lies near the starting structure, and from the starting structure too where the guess goes far. A few collinear magnetic orders are tried wherever a moment survives, and the relaxation keeps the starting symmetry unless such an order lowers it. All this is at 0 K, for perfectly ordered crystals, without zero-point energy, spin–orbit coupling or a Hubbard U."}, "caution": "Some of these results are doubtful; see the notes after them.", "structure": {"cell": {"a": 15.573, "b": 7.868, "c": 13.693}, "sites": [["La", "4c", 0.1209, 0.25, 0], ["La", "4c", 0.6279, 0.25, 0], ["La", "4d", 0.1884, 0.6278, 0.25], ["La", "4d", 0.4369, 0.3755, 0.25], ["Fe", "4c", 0.3734, 0.25, 0], ["Sb", "4d", 0.035, 0.9462, 0.25], ["Sb", "4d", 0.2845, 0.0564, 0.25], ["Se", "4d", 0.1251, 0.2453, 0.25], ["Se", "4d", 0.374, 0.7584, 0.25], ["Se", "8e", 0.0451, 0.5855, 0.1001], ["Se", "8e", 0.2043, 0.5848, 0.6003], ["Se", "8e", 0.2884, 0.077, 0.6041], ["Se", "8e", 0.4624, 0.0834, 0.1047]], "relaxed_in": "PBE+D3", "starting_structure": "a measured one from the Crystallography Open Database", "before_relaxation": {"space_group": "Pbcm", "cell": {"a": 15.596, "b": 7.869, "c": 13.96}, "sites": [["La", "4c", 0.1208, 0.25, 0], ["La", "4c", 0.6236, 0.25, 0], ["La", "4d", 0.188, 0.6262, 0.25], ["La", "4d", 0.4354, 0.371, 0.25], ["Fe", "4c", 0.3764, 0.25, 0], ["Sb", "4d", 0.034, 0.9507, 0.25], ["Sb", "4d", 0.2842, 0.0493, 0.25], ["Se", "4d", 0.1292, 0.2439, 0.25], ["Se", "4d", 0.3706, 0.7579, 0.25], ["Se", "8e", 0.0444, 0.5813, 0.1029], ["Se", "8e", 0.207, 0.5836, 0.6026], ["Se", "8e", 0.2885, 0.0756, 0.6027], ["Se", "8e", 0.4652, 0.0824, 0.1061]]}}, "values": {"volume_Å3_per_atom": 24.67, "density_g_per_cm3": 6.51, "formation_energy_eV_per_atom": -1.334, "band_gap_eV": 0.17, "least_direct_gap_eV": 0.17, "magnetic_order": "antiferromagnetic", "net_spin_moment_μB_per_formula_unit": 0.0, "largest_atomic_spin_moment_μB": 3.02}, "measured": ["Measured at an unlisted temperature: a = 15.596 Å, b = 7.869 Å and c = 13.960 Å (Zhao et al., Inorganic Chemistry, 2009; COD 4303799). The relaxed volume is 2.1% smaller. In the measured cell, the relaxed fractional coordinates put every atom within 0.07 Å of its measured place."], "notes_on_the_results": {"notes": ["Relaxed La₄FeSb₂Se₁₀: space group Pbcm, 68 atoms in the primitive cell, 24.67 Å³ per atom, 6.51 g/cm³", "Neighbours: La1 and La2 have 10 Se at 3.20 to 3.42 Å. La3 and La4 have 8 Se at 3.00 to 3.17 Å and 1 Sb at 3.45 to 3.46 Å. Fe has 4 Se (2 at 2.37 and 2 at 2.39 Å) [FeSe₄ tetrahedron, angles 106 to 112°]. Sb1 has 6 Se (4 at 2.64 to 2.95 and 2 at 3.35 Å) and 1 La at 3.46 Å [2 more Se at 3.51 Å]. Sb2 has 8 Se (4 at 2.65 to 2.89 and 4 at 3.42 to 3.51 Å) and 1 La at 3.45 Å. Se1 has 3 Sb (1 at 2.74, 1 at 2.89 and 1 at 2.95 Å) and 3 La (1 at 3.17 and 2 at 3.42 Å). Se2 has 1 Sb at 2.73 Å and 5 La at 3.07 to 3.42 Å. Se3 has 1 Sb at 2.64 Å and 3 La (1 at 3.05 and 2 at 3.20 Å). Se4 has 2 Sb at 2.65 and 3.35 Å and 3 La (1 at 3.06, 1 at 3.23 and 1 at 3.24 Å). Se5 has 1 Fe at 2.37 Å and 4 La at 3.00 to 3.27 Å. Se6 has 1 Fe at 2.39 Å, 4 La at 3.02 to 3.30 Å and 1 Sb at 3.42 Å. The shortest La–Fe distance is 3.70 Å, Sb–Sb 3.98 Å and Fe–Sb 3.99 Å.", "Formation energy: −1.334 eV per atom, from double hcp La (space group P6_3/mmc), ferromagnetic bcc Fe (space group Im-3m), rhombohedral Sb (space group R-3m) and trigonal Se (space group P3_121).", "D3's coefficients for Fe aren't steady in this crystal. As its lengths go from 85% to 102%, their change moves D3's energy by 18.3 meV per atom, by the program s-dftd3. In our tests of HSE06+D3, crystals in which it moved by over 8 meV per atom typically came out 2% larger in volume than in r²SCAN+rVV10, and others 3% smaller. So this cell and its energy may be false.", "Magnetism: antiferromagnetic, with no net moment. Spins are opposed in all of the Fe–Fe pairs at 5.57 Å and in none at 6.85 Å. The spins form (100) layers 3.9 to 11.6 Å apart, two up and two down. The moments within atomic spheres, whose radii are about 0.4 of each atom's shortest bond and so grow with it, are Fe ±3.02, Se5 ±0.06, Se6 ±0.06 μB.", "This is the lowest state found from 16 collinear starts. On the structure relaxed from parallel spins, rougher runs with fewer k-points give the states these energies in meV per Fe, by the share of Fe–Fe pairs that are opposed: this order (all at 5.57 Å, none at 6.85 Å and none at 12.28 Å), −2.6; all at 5.57 Å, none at 6.85 Å and all at 12.28 Å, −1.8; half at 5.57 Å, none at 6.85 Å and half at 12.28 Å, −1.2; parallel, 0. With the full k-points, and relaxed only where that promised a gain, this state lies 2.8 meV per Fe below parallel spins. Relaxing this order promised next to no gain, so its structure is the one to which the parallel start relaxed. The list leaves out further states, from +0.3 up.", "Band gap (PBE+D3): 0.17 eV, direct. That is in the zone of the magnetic cell, which is twice as large as the crystal's primitive cell and folds its bands."], "on_the_method": {"caveats": ["D3's coefficients for Fe aren't steady in this crystal. As its lengths go from 85% to 102%, their change moves D3's energy by 18.3 meV per atom, by the program s-dftd3. In our tests of HSE06+D3, crystals in which it moved by over 8 meV per atom typically came out 2% larger in volume than in r²SCAN+rVV10, and others 3% smaller. So this cell and its energy may be false.", "D3's coefficients change steeply with this crystal's size, which may have given it a false cell, energy, modulus or magnetic order."]}}, "run_times": {"this_calculation": ["The learned potential PET-OMat, first guess at the structure, which DFT may not use (68 atoms): 9 s on 4 vCPUs (AMD EPYC).", "PBE+D3 single point, 22 runs (spin-polarised): from 33 s (68 atoms, 12 k-points, light settings) to 4.1 min (136 atoms, 6 k-points, light settings) on 16 vCPUs, summing to 36 min.", "PBE+D3 single point (68 atoms, 8 k-points, light settings): 59 s on 4 vCPUs (Intel Xeon).", "PBE+D3 relaxation (68 atoms, 12 k-points, spin-polarised, 7 steps): 3.1 min on 16 vCPUs (Intel Xeon).", "PBE+D3 single point with band energies, 3 runs (136 atoms, 12 k-points, spin-polarised): from 9.2 min (bands at 8 k-points) to 18 min (bands at 30 k-points) on 16 vCPUs, summing to 38 min.", "s-dftd3, D3 dispersion energies at several volumes (68 atoms): 2 s on 4 vCPUs (Intel Xeon).", "Together these used 21 vCPU-hours."]}}